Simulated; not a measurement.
{"formula": "Mg4Au3Ge", "space_group": "P4/mmm", "property": "Mössbauer parameters", "of": {"nucleus": "197Au"}, "method": {"name": "r²SCAN", "program": "dft", "known_error": "Those of linear gold(I) were 11 to 38% too small, and those of square-planar gold(III) up to 1.9 mm/s off, most of all where the measured one is near zero."}, "notes": ["Spin–orbit coupling is left out, which can move the gradients at and beside Au. In our tests it moved some heavy elements' by next to nothing, and Bi's in Bi₂Se₃ by over half.", "The line was fitted to shifts from −1.47 to +2.45 mm/s, so one outside that range may be further off."], "caution": "Some of these results are doubtful; see the notes after them.", "values": {"sites": {"Au1": {"isomer_shift_mm_per_s": null, "quadrupole_splitting_mm_per_s": null}, "Au2": {"isomer_shift_mm_per_s": null, "quadrupole_splitting_mm_per_s": 0.47, "Vzz_1e21_V_per_m2": 4.46, "asymmetry": 0, "Vzz_axis": "along c"}}}, "structure": {"cell": {"a": 3.239, "c": 13.634}, "sites": [["Mg", "2g", 0, 0, 0.1218], ["Mg", "2g", 0, 0, 0.3649], ["Au", "1c", 0.5, 0.5, 0], ["Au", "2h", 0.5, 0.5, 0.2431], ["Ge", "1d", 0.5, 0.5, 0.5]], "relaxed_in": "r²SCAN", "starting_structure": "a calculated one from the Alexandria database"}, "ground_state": {"method": "r²SCAN", "program": "dft", "energy_above_hull_meV_per_atom": 58, "magnetic_order": "none"}, "notes_on_the_results": {"notes": ["The parameters are for atoms at rest. Velocities are for the γ ray of 77.3 keV. The splitting has the sign of eQVzz, for the ground level's tabulated quadrupole moment Q of +547 mb (Stone, IAEA, INDC(NDS)-0833, 2021). A site's number counts its element's sites in the structure's order.", "At Au1 the isomer shift comes out as +4.26 mm/s.", "At Au1 the calculation gives a quadrupole splitting of +0.01 mm/s, from Vzz = +0.129 along c and η = 0 (a coarser mesh of k-points changes it by 0.03 mm/s), with Vzz in 10²¹ V/m². The mesh changes the quadrupole splitting by more than its size, so it isn't given as a value.", "At Au2 the isomer shift comes out as +4.54 mm/s.", "At Au2, a coarser mesh of k-points changes the quadrupole splitting by 0.03 mm/s.", "By Löwdin's projections in the DFT code, Au1's d orbitals hold 9.83 electrons, and dxy + dx²−y² − (dxz + dyz)/2 − dz² is 0.00, with z along the axis of Vzz; Au2's d orbitals hold 9.83 electrons, and dxy + dx²−y² − (dxz + dyz)/2 − dz² is 0.00, with z along the axis of Vzz. These counts move charge from anions to cations, so they compare only between sites with like neighbours, and to about 0.03 electron. A positive imbalance makes Vzz more positive, but uneven p orbitals, which aren't counted, often outweigh it.", "The isomer shift is against a source in Pt, from the density at the nucleus by a straight line that is fitted to the measured shifts of 12 sites. It misses those by nearly a fifth of their range, so the shift isn't given as a value."]}, "run_times": {"this_property": ["r²SCAN single point with electric field gradients (8 atoms, 2,704 k-points): 64 s on 4 vCPUs (Intel Xeon).", "r²SCAN single point with electric field gradients on a coarser k-mesh as a check (8 atoms, 1,350 k-points): 62 s on 4 vCPUs (Intel Xeon).", "r²SCAN single point (8 atoms, 676 k-points): 20 s on 4 vCPUs (AMD EPYC).", "Together these used 9.7 vCPU-minutes."]}}